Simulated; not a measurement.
{"formula": "NaCeP2Se6", "space_group": "P2_1/c", "property": "refractive index and optical absorption", "method": {"name": "r²SCAN+rVV10 by independent particles, moved to HSE06's gap, without excitons, local fields, phonons or spin–orbit coupling", "program": "dft", "known_error": "We have no test on magnets, and in our tests on 54 other crystals with direct gaps over 1.2 eV, it missed the refractive index measured below the gap by 3% on average."}, "notes": ["Spin–orbit coupling, which is left out, splits a partly filled f shell, and may change the gap and this spectrum markedly.", "The onsets share the error of HSE06's gap. We have no test on such magnets, and in our tests on 44 magnetic insulators of 3d metals HSE06 missed the measured gap by 0.7 eV on average.", "Coordinates of k are in the reciprocal axes of the conventional cell.", "The remaining notes are on the crystal's structure and ground state.", "r²SCAN leaves the 4f electron of trivalent Ce at the Fermi level, which can make an insulator a metal. A partly filled 4f shell has several states in r²SCAN, and a calculation can end in one that is up to 0.1 eV per atom above the lowest.", "r²SCAN+rVV10 can choose the wrong magnetic order, or give one to a crystal that really has none."], "caution": "Some of these results are doubtful; see the notes after them.", "values": {"refractive_index_at_long_wavelengths": 2.4, "electronic_permittivity": 5.78, "refractive_index_at_589_nm": 2.51, "refractive_index_at_589_nm_by_polarisation": {"along b": 2.47, "at 11° from a": 2.47, "at 10° from c": 2.58}, "birefringence_at_long_wavelengths": 0.102, "birefringence_at_589_nm": 0.112, "abbe_number": 18, "onset_of_direct_absorption_at_1_per_μm_eV": 2.95, "onset_above_band_gap_eV": 0.04, "onset_of_direct_absorption_at_10_per_μm_eV": 4.4, "direct_absorption_at_589_nm_per_μm": 0, "efficiency_of_an_ideal_solar_cell_0.5_μm_thick_by_direct_absorption_percent": 1.7}, "structure": {"cell": {"a": 12.112, "b": 7.681, "c": 11.686, "beta": 111.77}, "sites": [["Na", "4e", 0.1426, 0.1097, 0.3767], ["Ce", "4e", 0.3422, 0.6075, 0.5877], ["P", "4e", 0.1918, 0.6125, 0.2465], ["P", "4e", 0.3187, 0.0996, 0.7479], ["Se", "4e", 0.0833, 0.5015, 0.3392], ["Se", "4e", 0.1123, 0.7, 0.0557], ["Se", "4e", 0.2042, 0.2065, 0.1257], ["Se", "4e", 0.3079, 0.6785, 0.8525], ["Se", "4e", 0.4054, 0.1957, 0.9374], ["Se", "4e", 0.4488, 0.5261, 0.183]], "relaxed_in": "r²SCAN+rVV10", "starting_structure": "a measured one from the Crystallography Open Database"}, "ground_state": {"method": "r²SCAN+rVV10", "program": "dft", "energy_above_hull_meV_per_atom": 0, "magnetic_order": "ferromagnetic", "kind_of_order_is_decided_in_this_method": false}, "notes_on_the_results": {"notes": ["Every transition is moved up by 1.93 eV, which makes the least direct gap 2.91 eV, as in HSE06. That is also its band gap.", "The transition across r²SCAN+rVV10's least direct gap, at the zone-boundary point k = (0.5, 0, 0), is forbidden or nearly so: its Kane energy 2|p|²/m is under 0.01 eV. The first transition at that point whose mean Kane energy is 1 eV or more lies 1.96 eV higher.", "Some polarisation reaches 1 per μm at 2.93 eV, but from 3.00 to 3.57 eV none does, and only at 3.66 eV do they all. The first polarisation lies along b and the last perpendicular to the bc plane, 90° apart. In between, the strongest absorption falls back to 0.00 per μm, at 3.20 eV.", "Up to 10 eV, the mean ε₂, smoothed by 0.1 eV, has a peak of 9.5 at 6.4 eV.", "Sunlight (AM1.5G) offers 2.4 mA/cm² above the band gap of 2.91 eV, of which a film 500 nm thick on a mirror, with no reflection at its front, absorbs 0.7. With only the radiative loss of a perfect absorber with that gap, a film's efficiency would be 1.7%. That is as uncertain as the absorption near the edge.", "The shift exceeds the gap that it corrects, so the strength of the absorption near the edge is uncertain. Where that absorption is strong, the index is uncertain too, even at long wavelengths. In a magnet one shift for all transitions is crude, and those within an ion's own shell, which colour many such crystals, are missing. Local fields, which are strong in a molecule or a molecular ion, would lower the index most along its bonds, and can halve the birefringence. r²SCAN+rVV10 misplaces the f levels of Ce, so the transitions from or to them are unreliable.", "A weaker band lies below the main absorption, and the onset at 1 per μm may be either's.", "The remaining notes are on the crystal's structure and ground state.", "The magnetic order is undecided, since the lowest states are too close to rank with confidence.", "Beside the open 4f shell of trivalent Ce, the gap in r²SCAN+rVV10 usually opens at the 4f levels, and one of this size was typically a third of HSE06's in our tests."]}, "run_times": {"this_property": ["HSE06 single point with band energies (40 atoms, 9 k-points, bands at 3 k-points, spin-polarised): 68 min on 32 vCPUs (AMD EPYC).", "r²SCAN+rVV10 single point with independent-particle optics, 2 runs (40 atoms, 48 k-points, spin-polarised): 14 min (1 k-point for the optics, 107 empty bands) and 1.8 h (230 empty bands, k·p interpolation between the k-points) on 32 vCPUs.", "r²SCAN+rVV10 single point with independent-particle optics, with its SCF unconverged (40 atoms, 48 k-points, 1 k-point for the optics, 107 empty bands, spin-polarised): 12 min on 16 vCPUs (AMD EPYC).", "Together these used 104 vCPU-hours."]}}